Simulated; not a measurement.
{"formula": "Mg2Ti3O8", "space_group": "P6_3mc", "property": "point defect", "of": {"defect": "Ti vacancy"}, "method": {"name": "HSE06 supercell at one k-point, with the atoms held where r²SCAN left them after a search in PBEsol, and corrected for its size", "program": "VASP 6.6.1, with our DFT code for the band gap and the permittivities, and pydefect 0.10.1 for the correction", "known_error": "This sort of defect wasn't checked systematically, but donors' levels deeper than 0.1 eV were 0.3 eV from measured ones on average, and anion vacancies' 0.5 eV; it binds localised holes less deeply than our study in r²SCAN, by up to 2 eV in the widest gaps."}, "notes": ["Charges from +2 to −4 were calculated, in a supercell of 78 atoms whose images lie 10.2 Å apart. There, at one mean-value k-point, away from Γ, VASP relaxed 65 defect structures with PBEsol, and then, with r²SCAN, the best at each charge that the defect held. A relaxation stops, often at its first step in the second functional, once it is predicted to gain under 4 meV more in the first or 8 meV in the second, and that gain is counted. One that runs out of steps may have up to 50 meV left. The size correction (after Kumagai and Oba) uses a static permittivity of 8 to 83 by axis.", "Each charge's spin was chosen at a k-point that splits degenerate levels, and in PBEsol unless another came close there, so a higher one may be the true one. Only the nearest neighbours are listed, so longer bonds may be left out.", "In such a compound of Ti, HSE06's gap may be too wide as well as too narrow, and the levels' depths err with it.", "The remaining notes are on the crystal's structure and ground state.", "In a wide-gap oxide of Ti, V, Nb, Ta, Mo or W, the gap in r²SCAN is typically 0 to 15% below the measured edge of absorption, by our tests."], "caution": "Some of these results are doubtful; see the notes after them.", "values": {"host_band_gap_eV": 4.39, "stable_charges": null, "transition_levels": [{"charges": "+2/+1", "above_valence_band_eV": null, "below_conduction_band_eV": null}, {"charges": "+1/0", "above_valence_band_eV": null, "below_conduction_band_eV": null}, {"charges": "0/-1", "above_valence_band_eV": 1.77, "below_conduction_band_eV": 2.62}, {"charges": "-1/-4", "above_valence_band_eV": null, "below_conduction_band_eV": null}]}, "structure": {"cell": {"a": 5.915, "c": 9.341}, "sites": [["Mg", "2b", "1/3", "2/3", 0], ["Mg", "2b", "1/3", "2/3", 0.3931], ["Ti", "6c", 0.1628, 0.8372, 0.6726], ["O", "2a", 0, 0, 0.0649], ["O", "2b", "1/3", "2/3", 0.7856], ["O", "6c", 0.1634, 0.8366, 0.2713], ["O", "6c", 0.4811, 0.5189, 0.5503]], "relaxed_in": "r²SCAN", "starting_structure": "a calculated one from the Materials Project"}, "ground_state": {"method": "r²SCAN", "program": "our DFT code", "energy_above_hull_meV_per_atom": 48, "magnetic_order": "none"}, "notes_on_the_results": {"notes": ["VASP then ran HSE06 on seven of the defect's structures and on the perfect cell, with the atoms held. Those are the states that were stable in r²SCAN or might become so. The valence-band top is the perfect cell's highest level, moved by r²SCAN's step from its k-point to the true top, and the gap of 4.4 eV is HSE06's by our DFT code.", "The study in r²SCAN has these doubts. The closed shell at a charge of −2 came out unstable beside a stable open one, from whose structure it wasn't started. So a lower form or spin of it may have been missed, and its energy and levels aren't settled. That charge may be the lowest in mid-gap, so the energy there isn't settled. There is only a bound on the energy at a charge of +1, so the levels on either side aren't settled. With the Fermi level at the valence-band top, Mg on Ti's site and a distant vacancy of Mg together cost 2.0 eV less, so there this vacancy may turn into such a pair. By this method a hole also traps itself in the perfect crystal, by 0.96 eV, so no more than the rest of its depth binds it to the defect. The hybrid ran only on its structures, so a level beside a charge of −2 isn't settled here either.", "A hybrid can put a charge's structures and spins in another order than r²SCAN does, and tends to favour bonds between anions. So any other one that r²SCAN had relaxed was to be repeated too, if by r²SCAN's differences of energy it would come within 0.2 eV of being stable in HSE06, within 0.5 eV at a charge that HSE06 hadn't yet run, or within 0.8 eV where it has more such bonds than r²SCAN's choice. That added five runs, at a charge of +2, +1 and 0. By those, the charge of +1 comes out stable too. For the charge of +2, a state with one more such bond lies 0.44 eV below the first one that HSE06 ran, and takes its place. r²SCAN had put it 0.16 eV above its own choice.", "The level (0/−1) lies 1.77 eV above the valence-band top and 2.62 eV below the conduction-band bottom. (−1/−4) isn't settled, and came out 2.28 eV above the valence-band top and 2.11 eV below the conduction-band bottom. It takes more than one electron at once (negative U), and there the charge −2 lies 0.34 eV higher and −3 lies 0.13 eV higher.", "At a charge of −4, its 6 nearest O (at first 1.91 to 2.04 Å away) move about 0.25 Å outwards. At a charge of −1, with one unpaired electron and 95% of the atoms' spin on two O, one O atom nearby moves 1.7 Å, and then has 1 O at 1.33 Å. At a charge of 0, with two unpaired electrons and 88% of the atoms' spin on two O, one O atom nearby moves 1.7 Å, and then has 1 O at 1.24 Å. At a charge of +1, with one unpaired electron and 89% of the atoms' spin on three O, one O atom nearby moves 2.3 Å, into the empty site, and then has 1 O at 1.35 Å, while one other O atom moves 1.6 Å, and 3 atoms have between them formed 2 O–O bonds of 1.35 Å. At a charge of +2, one O atom nearby moves 1.4 Å, and then has 2 O at 1.41 to 1.53 Å, while one other O atom moves 1.3 Å towards the site, and 4 atoms have between them formed 3 O–O bonds of 1.41 to 1.53 Å.", "At a charge of 0, HSE06 leaves a force of 1.6 eV/Å, net of any in the perfect cell, on an atom, so that state might gain up to some tenths of an eV by relaxing. With self-interaction taken out, the study in r²SCAN traps a hole 2.12 eV from the valence-band top, at a charge of −3. Methods can differ by half an eV or more on such a carrier, even on one structure.", "At a charge of +2 at least one starting structure didn't settle, or rearranged the whole cell, and is left out. At a charge of −2 or above, the vacancy's holes can bond the anions around it in many ways. So further starting structures brought those anions together, or moved one towards the empty site. The most promising new structures, if any, were also relaxed in r²SCAN, and count where it finds them clearly lower. A still lower one isn't ruled out.", "Separate calculations, on this crystal or similar ones, suggest that, at a charge of +1, −3 or −4, the vacancy may have a lower structure than this search found. So the values that this is estimated to change most aren't given, and others may be off by some tenths of an eV. The other values and notes are for the structures that were found, which may persist behind a barrier that wasn't calculated.", "The remaining notes are on the crystal's structure and ground state.", "Learned potentials relaxed some other structures of this formula and put them higher, and DFT didn't calculate them, so one may still be lower."]}, "run_times": {"this_property": ["Our DFT code, r²SCAN single point (26 atoms, 48 k-points): 7 s on 4 vCPUs (Intel Xeon 6975P-C).", "Our DFT code, HSE06 single point with band energies (26 atoms, 32 k-points, bands at 1 k-point): 62 s on 16 vCPUs (AMD EPYC).", "Our DFT code, r²SCAN single point with band energies (26 atoms, 75 k-points, bands at 4 k-points): 15 s on 4 vCPUs (Intel Xeon 6975P-C).", "Our DFT code, r²SCAN DFPT Γ-point phonons, permittivity and Born charges with their ground state (26 atoms, 48 k-points, further k-points of its own for the field's response): 72 s on 16 vCPUs (AMD EPYC).", "pydefect, finite-size charge corrections, 77 runs: 2 to 6 s each on 4 vCPUs, summing to 4.0 min.", "Its runs, timed or not, include those on the perfect crystal, and the semilocal search for the defect's structures."]}}